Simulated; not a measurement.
{"title": "SnH₂* → Sn* + H₂(g), bridging the two atoms of one dimer (Ge and Ge) on Ge(001)-2×1", "sort": "elimination from an adsorbed fragment", "process": "epitaxy on Ge from the vapour, or its doping, pretreatment or contamination", "equation": "SnH₂* → Sn* + H₂(g)", "surface": "Ge(001)-2×1: rows of dimers, eight to a cell. It is clean but for the reacting site. The site is the two atoms of one dimer (Ge and Ge), which the group bridges. In the equation, * marks a group on the surface.", "series": [{"series": "elimination from an adsorbed fragment, as the reaction changes (crystal: Ge; face: (001)-2×1; cover of the other sites: none; bridging the two atoms of one dimer (Ge and Ge))", "what_changes": "the reaction", "here": "SnH₂* → Sn* + H₂(g)"}, {"series": "elimination from an adsorbed fragment, as the crystal changes (reaction: SnH₂* → Sn* + H₂(g); face: (001)-2×1; cover of the other sites: none; site: the two atoms of one dimer, bridged)", "what_changes": "the crystal", "here": "Ge, bridging the two atoms of one dimer (Ge and Ge)"}, {"series": "elimination from an adsorbed fragment, as the cover of the other sites changes (reaction: SnH₂* → Sn* + H₂(g); crystal: Ge; face: (001)-2×1; bridging the two atoms of one dimer (Ge and Ge))", "what_changes": "the cover of the other sites", "here": "none"}, {"series": "elimination from an adsorbed fragment, as the site changes (reaction: SnH₂* → Sn* + H₂(g); crystal: Ge; face: (001)-2×1; cover of the other sites: none)", "what_changes": "the site", "here": "bridging the two atoms of one dimer (Ge and Ge)"}], "method": {"slab": "The slab has 7 atomic layers, and was built at the bulk's r²SCAN+rVV10 lattice constants. Its lowest two layers are held, as is the underside's ending of H. The top's reconstruction and cover were chosen, and weren't tested against others. For this record DFT relaxed all but the 64 held atoms of the slab's 147 (SnGe₁₁₂H₃₄), in a periodic cell of 16.00 by 16.00 Å at 90° (2.56 nm²) that is 25 Å high.", "dft": "Plane-wave PAW DFT in our DFT code, with a cutoff of 510 eV (around which the plane waves fade out), the single k-point (0.25, 0.25), Gaussian smearing of 0.02 eV and a dipole correction. Each gas is one molecule in a box, at the same cutoff. Structures were converged on r²SCAN+rVV10's own forces, to 0.03 eV/Å unless a doubt says otherwise, by our optimiser, in which a learned potential only chooses the next point. Each energy is then a single point with a search for lower electronic states, magnetic ones included. The values in HSE06-D3(BJ), rev-vdW-DF2 and RPBE are such single points on r²SCAN+rVV10's structures, and not those methods' own minima or saddles. RPBE has no dispersion term, so can put a state that dispersion binds, as it does a large adsorbed molecule, far too high.", "search": "Paths were searched with the potential PET-MAD (PET-MAD-S 1.6, learned from r²SCAN without spin), with D3(BJ) added. From 2 choices of reacting atoms it relaxed 112 poses with the bonds half made, tried to climb from 16 of them to saddles, and drove the bonds from 10 other starts, and found 4 paths, repeats included. 3 of the lowest paths were then tried in DFT. The record gives one that runs downhill from the gas if there is one, and otherwise the lowest, preferring those without side reactions. Each saddle has a negative curvature in DFT, and was followed down on both sides. A lower path, or another reaction altogether, may exist. For the product, DFT also began from a like step's form, with this step's elements put in and relaxed on a learned potential.", "zero_point_terms": "They are harmonic, from the vibrations of 5 atoms at and around the reacting bonds, with all the others held. Each is for r²SCAN+rVV10's own states, and needn't suit a method whose value is between others.", "warnings": "The optimiser's points go through the program's interface for dynamics, which can warn of a trajectory's energy whenever the search jumps to an unrelated structure. A real change of electronic state at a given structure shows against its single point, and is then listed as a doubt."}, "known_errors": ["This sort of step hasn't been checked against measurements. Where 17 of our saddles' energies from the gas were set against experiments, mostly for small molecules on silicon and metals, r²SCAN+rVV10 was off by 0.38 eV on average (70% of their mean size), and too low in 16. On the same structures the error was 0.30 eV (55%) in rev-vdW-DF2, 0.28 eV (51%) in RPBE.", "In 94 random steps of this kind, a second search with two to four times the tries found a path more than 0.1 eV lower, or one with no barrier, in 6, where barriers averaged 1.0 eV. Six slower ones hadn't ended, and neither search can find a mechanism that wasn't among its routes.", "On our structures, mostly of non-metals, VASP's single points repeated 133 of r²SCAN+rVV10's barriers to 0.008 eV on average (1% of their mean size), and 159 reaction energies to 0.012 eV (1%). A finer k-mesh moved such values by under 0.01 eV on average (under 1%), and by 0.17 eV at most.", "Energies are electronic ones, extrapolated to no smearing, with no zero-point, thermal or entropy terms and no spin–orbit coupling. They hold for this slab and coverage, and the slab's size wasn't varied for this case."], "doubts": ["Some of these results are doubtful; see the notes after them."], "reacting_bonds": {"site_and_mechanism": "the group's H leaves with one of its own H atoms", "bonds_to_form": ["H147–H146"], "bonds_to_break": ["Sn145–H147", "Sn145–H146"]}, "outcome": "One saddle was found on the path.", "values": [{"quantity": "barrier", "definition": "The energy of the saddle less that of the path's start.", "eV": {"r²SCAN+rVV10": 0.82, "HSE06-D3(BJ)": 0.89, "rev-vdW-DF2": 0.74, "RPBE": 0.75}, "agreement": "The slab's 3 methods with dispersion span 0.15 eV, or 18% of r²SCAN+rVV10's value.", "zero_point_term_to_add_eV": {"r²SCAN+rVV10": -0.04}}, {"quantity": "reverse barrier", "definition": "The energy of the saddle less that of the path's end.", "eV": {"r²SCAN+rVV10": 0.81, "HSE06-D3(BJ)": 0.73, "rev-vdW-DF2": 0.88, "RPBE": 0.89}, "agreement": "The slab's 3 methods with dispersion span 0.15 eV, or 19% of r²SCAN+rVV10's value.", "zero_point_term_to_add_eV": {"r²SCAN+rVV10": -0.04}}, {"quantity": "reaction energy", "definition": "The energy of the products apart less that of the surface before the step. It's negative where the step releases energy. The surface after was relaxed from this path's end, and may not be in its lowest form.", "eV": {"r²SCAN+rVV10": 0.01, "HSE06-D3(BJ)": 0.16, "rev-vdW-DF2": -0.32, "RPBE": -0.35}, "agreement": "The slab's 3 methods with dispersion disagree on the sign, and span 0.48 eV.", "zero_point_term_to_add_eV": {"r²SCAN+rVV10": -0.08}}, {"quantity": "reaction energy to the lowest product found", "definition": "The same equation's energy, to the lowest product found, which DFT relaxed from a form that this or a like step had reached. This case's series take this value. In it Sn145 is bonded to Ge12, Ge16 and Ge28.", "eV": {"r²SCAN+rVV10": -0.13, "HSE06-D3(BJ)": -0.14, "rev-vdW-DF2": -0.46, "RPBE": -0.44}, "agreement": "The slab's 3 methods with dispersion agree on the sign, and span 0.33 eV, or 254% of r²SCAN+rVV10's value. RPBE, without dispersion, has the same sign as r²SCAN+rVV10."}, {"quantity": "reaction energy before anything leaves", "definition": "The energy of the path's end less that of the surface before the step.", "eV": {"r²SCAN+rVV10": -0.05, "HSE06-D3(BJ)": 0.06, "rev-vdW-DF2": -0.38, "RPBE": -0.31}, "agreement": "The slab's 3 methods with dispersion disagree on the sign, and span 0.44 eV. RPBE, without dispersion, has the same sign as r²SCAN+rVV10.", "zero_point_term_to_add_eV": {"r²SCAN+rVV10": -0.02}}, {"quantity": "desorption energy of what leaves", "definition": "The energy of the products apart less that of the path's end. It includes the surface's relaxation afterwards, and no barrier to it was searched for.", "eV": {"r²SCAN+rVV10": 0.07, "HSE06-D3(BJ)": 0.1, "rev-vdW-DF2": 0.06, "RPBE": -0.05}, "agreement": "The slab's 3 methods with dispersion agree on the sign, and span 0.04 eV. RPBE, without dispersion, has the opposite sign to r²SCAN+rVV10.", "zero_point_term_to_add_eV": {"r²SCAN+rVV10": -0.05}}], "rate_constants": {"about": "log₁₀ of rates in s⁻¹ over one saddle at one site, by harmonic transition-state theory. Each takes its method's energies, and r²SCAN+rVV10's quantum vibrations of the atoms that the zero-point terms cover, with those under 50 cm⁻¹ raised to that. The spread is that of the methods with dispersion. It isn't the whole error, since tunnelling, other paths, anharmonic motion and the other atoms' entropy are left out. None is given where a barrier is too low for the theory, or from a molecule that the method binds by under 3kT. They haven't been checked against measurements, and aren't rates of growth or etching.", "tables": [{"of": "From the path's start over the saddle.", "rates": [{"celsius": 300, "log10_per_second": {"r²SCAN+rVV10": 6.0, "HSE06-D3(BJ)": 5.3, "rev-vdW-DF2": 6.7, "RPBE": 6.6}, "spread_in_decades": 1.4}, {"celsius": 400, "log10_per_second": {"r²SCAN+rVV10": 7.0, "HSE06-D3(BJ)": 6.5, "rev-vdW-DF2": 7.6, "RPBE": 7.5}, "spread_in_decades": 1.1}, {"celsius": 500, "log10_per_second": {"r²SCAN+rVV10": 7.8, "HSE06-D3(BJ)": 7.3, "rev-vdW-DF2": 8.3, "RPBE": 8.2}, "spread_in_decades": 1.0}]}]}, "states": {"about": "All of these are r²SCAN+rVV10's, unless a key names another method. An atom's number is its place in the cell, and a bonded neighbour is any atom within about 1.3 times the sum of the covalent radii, which at a saddle can be a mere contact. Energies count from the surface before the step, with any arriving gas far away. An imaginary wavenumber is from DFT's curvature along a direction that the optimiser's model gave, so its size is a lower limit. Stiff vibrations are the harmonic ones above 1300 cm⁻¹, of the atoms around the reacting bonds alone. Bader's charges are left out where their basins were doubtful, and on a slab with covalent bonds between like atoms, where their signs can mislead. Löwdin's are on another scale, and are too positive by the electrons that their orbitals miss, as their mean shows. A slab's gap and edges are those of the whole thin slab at its k-points, surface states and underside included, so they aren't the material's own. Those points omit Γ, so they can overstate even the slab's gap, and serve only to compare states. Where a molecule has no bound empty level, its LUMO is a state of its box. The dipole is the whole cell's, and is positive where its positive end is on top.", "in_order": [{"state": "the surface before the step", "is": "a minimum", "energy_eV": 0.0, "lengths_Å": {"H147–H146": 2.82, "Sn145–H147": 1.71, "Sn145–H146": 1.71}, "stiff_vibrations_per_cm": [1866, 1893], "bonded_neighbours_Å": {"Sn145": "H146 1.71, H147 1.71, Ge12 2.63, Ge11 2.63", "H146": "Sn145 1.71", "H147": "Sn145 1.71"}, "loewdin_charges_e": {"Sn145": 0.46, "H146": -0.07, "H147": -0.07, "mean of all atoms": 0.03}, "gap_eV": {"r²SCAN+rVV10": 0.75, "HSE06-D3(BJ)": 1.1}, "band_edges_from_the_vacuum_eV": {"r²SCAN+rVV10": {"highest_filled": -5.07, "lowest_empty": -4.32}, "HSE06-D3(BJ)": {"highest_filled": -5.17, "lowest_empty": -4.07}}, "dipole_e_Å": 0.01}, {"state": "the path's start", "is": "a minimum", "energy_eV": -0.07, "lengths_Å": {"H147–H146": 2.8, "Sn145–H147": 1.79, "Sn145–H146": 2.18}, "stiff_vibrations_per_cm": [1562, 1647], "bonded_neighbours_Å": {"Sn145": "H147 1.79, H146 2.18, Ge11 2.76", "H146": "Ge15 1.63, Sn145 2.18", "H147": "Sn145 1.79"}, "loewdin_charges_e": {"Sn145": 0.34, "H146": -0.06, "H147": -0.14, "mean of all atoms": 0.03}, "gap_eV": {"r²SCAN+rVV10": 0.71, "HSE06-D3(BJ)": 1.06}, "dipole_e_Å": 0.05, "other_bonds_since_the_reactants": "Ge15–H146 formed, and Ge12–Sn145 parted"}, {"state": "the saddle", "is": "a saddle", "energy_eV": 0.75, "lengths_Å": {"H147–H146": 1.12, "Sn145–H147": 1.9, "Sn145–H146": 2.04}, "angles_deg": {"Sn145–H147–H146": 81, "Sn145–H146–H147": 67}, "imaginary_wavenumber_per_cm": 1106, "stiff_vibrations_per_cm": [1456], "bonded_neighbours_Å": {"Sn145": "H147 1.90, H146 2.04, Ge11 2.80, Ge15 3.04", "H146": "Ge15 1.90, Sn145 2.04", "H147": "Sn145 1.90"}, "loewdin_charges_e": {"Sn145": 0.32, "H146": 0.07, "H147": -0.04, "mean of all atoms": 0.03}, "gap_eV": {"r²SCAN+rVV10": 0.72, "HSE06-D3(BJ)": 1.06}, "dipole_e_Å": 0.13, "other_bonds_since_the_reactants": "Ge15–Sn145 and Ge15–H146 formed, and Ge12–Sn145 parted"}, {"state": "the path's end", "is": "a minimum", "energy_eV": -0.05, "lengths_Å": {"H147–H146": 0.75, "Sn145–H147": 4.04, "Sn145–H146": 4.53}, "stiff_vibrations_per_cm": [4343], "bonded_neighbours_Å": {"Sn145": "Ge15 2.70, Ge16 2.70, Ge12 3.04, Ge11 3.15", "H146": "H147 0.75", "H147": "H146 0.75"}, "loewdin_charges_e": {"Sn145": 0.34, "H146": 0.03, "H147": 0.03, "mean of all atoms": 0.03}, "gap_eV": {"r²SCAN+rVV10": 0.63, "HSE06-D3(BJ)": 0.92}, "dipole_e_Å": 0.02, "other_bonds_since_the_reactants": "Ge15–Sn145 and Ge16–Sn145 formed"}, {"state": "the surface after the step", "is": "a minimum", "bonded_neighbours_Å": {"Sn145": "Ge15 2.70, Ge16 2.70, Ge12 3.04, Ge11 3.16"}, "loewdin_charges_e": {"Sn145": 0.34, "mean of all atoms": 0.03}, "gap_eV": {"r²SCAN+rVV10": 0.63, "HSE06-D3(BJ)": 0.92}, "band_edges_from_the_vacuum_eV": {"r²SCAN+rVV10": {"highest_filled": -4.93, "lowest_empty": -4.3}, "HSE06-D3(BJ)": {"highest_filled": -4.97, "lowest_empty": -4.05}}, "dipole_e_Å": 0.02, "other_bonds_since_the_reactants": "Ge15–Sn145 and Ge16–Sn145 formed"}, {"state": "the leaving gas", "is": "a molecule of H₂", "lengths_Å": {"H147–H146": 0.74}, "stiff_vibrations_per_cm": [4431], "bonded_neighbours_Å": {"H146": "H147 0.74", "H147": "H146 0.74"}, "loewdin_charges_e": {"H146": 0.04, "H147": 0.04, "mean of all atoms": 0.04}, "homo_lumo_gap_eV": {"r²SCAN+rVV10": 10.91, "HSE06-D3(BJ)": 11.49}}]}, "structures": {"about": "Positions in Å of the reacting groups and the atoms that hold them, with the vacuum along +z. The slab is periodic in its plane, so two bonded atoms may be printed a cell apart. The minima and saddles are r²SCAN+rVV10's.", "the path's start": "Ge11 8.69 8.07 15.42; Ge12 11.12 8.00 14.89; Ge15 8.84 11.94 15.24; Ge16 11.36 11.96 15.80; Sn145 7.73 9.64 17.48; H146 8.11 11.62 16.66; H147 6.19 9.58 16.59", "the saddle": "Ge11 8.67 8.15 15.40; Ge12 11.10 8.03 14.86; Ge15 8.80 11.88 15.31; Ge16 11.34 11.96 15.80; Sn145 8.23 9.90 17.55; H146 7.31 11.25 16.32; H147 6.60 10.54 16.81", "the path's end": "Ge11 8.49 8.03 15.66; Ge12 11.01 8.19 15.11; Ge15 8.69 11.86 15.33; Ge16 11.46 12.01 15.42; Sn145 10.10 10.34 17.06; H146 5.58 10.11 17.18; H147 6.13 9.62 17.13"}, "notes_on_the_results": {"doubts": ["As relaxed, the path's start differs from the surface as it was built and described: it has gained 1 Ge–H bond and has lost 1 Ge–Sn bond."]}, "run_times": ["relaxations with the learned potential PET-MAD and D3(BJ) (147 atoms): 39 s on 8 vCPUs (AMD EPYC).", "r²SCAN+rVV10 relaxation in our DFT code, with the learned potential PET-MAD choosing the steps, 5 runs (145 to 147 atoms): 148 to 255 s each on 16 vCPUs (AMD EPYC, AMD EPYC 9755).", "r²SCAN+rVV10 single point in our DFT code, with a search for lower electronic states, 9 runs (145 to 147 atoms): 269 to 2,166 s each on 16 vCPUs (AMD EPYC, AMD EPYC 9755, Intel Xeon).", "search for the step's paths with the learned potential PET-MAD and D3(BJ) (147 atoms): 4,308 s on 16 vCPUs (AMD EPYC).", "r²SCAN+rVV10 search for saddles and their ends in our DFT code, with the learned potential PET-MAD choosing the steps (147 atoms): 4,003 s on 16 vCPUs (Intel Xeon).", "r²SCAN+rVV10 relaxation of a molecule in our DFT code, with the learned potential PET-MAD choosing the steps (2 atoms): 18 s on 8 vCPUs (AMD EPYC).", "r²SCAN+rVV10 single point of a molecule in our DFT code, with a search for lower electronic states (2 atoms): 63 s on 8 vCPUs (Intel Xeon).", "rev-vdW-DF2 single point in our DFT code, with a search for lower electronic states, 2 runs (145 to 147 atoms): 322 to 357 s each on 16 vCPUs (AMD EPYC 9755).", "RPBE single point in our DFT code, with a search for lower electronic states, 2 runs (145 to 147 atoms): 170 to 364 s each on 16 vCPUs (AMD EPYC, AMD EPYC 9755).", "HSE06-D3(BJ) single point in our DFT code, with a search for lower electronic states, 2 runs (145 to 147 atoms): 37 to 40 s each on one H100.", "rev-vdW-DF2 single point of a molecule in our DFT code, with a search for lower electronic states (2 atoms): 12 s on 8 vCPUs (AMD EPYC).", "RPBE single point of a molecule in our DFT code, with a search for lower electronic states (2 atoms): 8 s on 8 vCPUs (AMD EPYC).", "HSE06-D3(BJ) single point of a molecule in our DFT code, with a search for lower electronic states (2 atoms): 12 s on 8 vCPUs (AMD EPYC).", "rev-vdW-DF2 single points on 4 structures in our DFT code, with a search for lower electronic states (147 atoms): 2,395 s on 16 vCPUs (Intel Xeon).", "RPBE single points on 4 structures in our DFT code, with a search for lower electronic states (147 atoms): 636 s on 16 vCPUs (AMD EPYC).", "HSE06-D3(BJ) single points on 4 structures in our DFT code, with a search for lower electronic states (147 atoms): 139 s on one H100.", "r²SCAN+rVV10 force constants by finite differences in our DFT code, 5 runs (145 to 147 atoms): 780 to 2,079 s each on 16 vCPUs (AMD EPYC, Intel Xeon).", "r²SCAN+rVV10 force constants by finite differences in our DFT code (2 atoms): 81 s on 8 vCPUs (Intel Xeon)."]}